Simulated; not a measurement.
{"formula": "ThFe4P12", "space_group": "Im-3", "property": "spin–orbit splittings at the band edges", "method": {"name": "r²SCAN with spin–orbit coupling", "program": "dft", "known_error": "In our tests on 11 semiconductors with no atom heavier than tellurium, r²SCAN's split-off energies were typically 5% under the measured ones (in Carrier and Wei, arXiv:cond-mat/0403409), while its gaps are usually too narrow, and its spin splittings have had only one test against measurement (Sakano et al., arXiv:1205.3005)."}, "notes": ["The bands, and so the gap, were made self-consistent with spin–orbit coupling, with no atom moved.", "The crystal has an inversion, which with time reversal keeps every level twofold, so no band's spins are split."], "structure": {"cell": {"a": 7.781}, "sites": [["Th", "2a", 0, 0, 0], ["Fe", "8c", 0.25, 0.25, 0.25], ["P", "24g", 0, 0.1517, 0.3516]], "relaxed_in": "r²SCAN", "starting_structure": "a measured one from the Crystallography Open Database"}, "values": {"r²SCAN_gap_without_the_coupling_eV": 0.78, "r²SCAN_gap_with_the_coupling_eV": 0.77, "valence_top_at": "Γ", "conduction_bottom_at": "Γ", "valence_spin_splitting_meV": 0, "valence_spin_splitting_coefficient_α_eV_Å": 0, "conduction_spin_splitting_meV": 0, "conduction_spin_splitting_coefficient_α_eV_Å": 0}, "ground_state": {"method": "r²SCAN", "program": "dft", "energy_above_hull_meV_per_atom": 0, "magnetic_order": "none"}, "notes_on_the_results": {"notes": ["Without the coupling, neither edge is a threefold level that lies clear of the other bands, so no split-off energy is given.", "The remaining notes are on the crystal's structure and ground state.", "At its size, the gap in r²SCAN is typically 20 to 40% too narrow, by our tests, and can be under half the real one."]}, "run_times": {"this_property": ["r²SCAN+SOC single point with band energies (17 atoms, 4×4×4 k-mesh, with a search for the band edges over many further k-points): 9 s on 16 vCPUs (AMD EPYC)."]}}